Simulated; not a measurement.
{"formula": "YO", "space_group": "P-3m1", "property": "one free layer's structure and bands, and the energy to peel it off the crystal", "method": {"name": "r²SCAN+rVV10", "program": "dft", "known_error": "Layers with moments or a Hubbard U are all but untested against measurement, and in our tests of r²SCAN+rVV10 on others its exfoliation energies lay within the wide scatter of measurements for three crystals and 35% under the one measurement for a fourth, and of gapless layers only graphene has been compared, whose work function it put 0.3 eV too low."}, "notes": ["The layer's values leave out spin–orbit coupling.", "Without a Hubbard U, r²SCAN can turn an insulating oxide or halide with moments into a metal, so the real layer may have a gap.", "The layer was relaxed with about 14 Å of vacuum between its images, keeping its symmetry, and wasn't tested for distortions or unstable vibrations. Its cell is converged to about 0.3% by its stress, with any steps made between relaxations in fixed cells.", "The space group and the ground state are the bulk crystal's, as are the sizes of the errors in the later notes, though their warnings about the method hold for the layer too."], "caution": "Some of these results are doubtful; see the notes after them.", "structure": {"free_layer": {"layer_group_in_its_standard_setting": "p-3m1", "cell": {"a": 3.749, "b": 3.749, "gamma": 120.0}, "columns": ["element", "x", "y", "height_Å", "moment_within_its_sphere_μB"], "atoms": [["Y", 0.3333, 0.6667, -1.411, 0.12], ["Y", 0.6667, 0.3333, 1.411, 0.12], ["O", 0.6667, 0.3333, -0.87, 0.05], ["O", 0.3333, 0.6667, 0.87, 0.05]], "relaxed_in": "r²SCAN+rVV10"}, "bulk_crystal": {"cell": {"a": 3.72, "c": 6.246}, "sites": [["Y", "2d", "1/3", "2/3", 0.2323], ["O", "2d", "1/3", "2/3", 0.859]], "relaxed_in": "r²SCAN+rVV10", "starting_structure": "a calculated one from the Alexandria database"}}, "values": {"exfoliation_energy_meV_per_Å2": 125.8, "exfoliation_energy_meV_per_atom": 377, "layer_band_gap_eV": 0.0, "layer_work_function_eV": 3.77, "layer_magnetic_order": "ferromagnetic", "layer_net_moment_μB_per_formula_unit": 0.99, "layer_thickness_between_outermost_nuclei_Å": 2.82, "layer_strain_when_freed_percent": 0.8, "layer_spacing_in_the_crystal_Å": 6.25, "shortest_contact_between_layers_Å": 3.91}, "ground_state": {"method": "r²SCAN+rVV10", "program": "dft", "energy_above_hull_meV_per_atom": 78, "magnetic_order": "none"}, "notes_on_the_results": {"notes": ["The layer's bands touch or nearly do, so in this method any gap is under 0.05 eV.", "Unlike the crystal, the free layer has moments, from a start with parallel spins, which alone was tried.", "The shortest contact between the crystal's layers is Y–O, which may be partly a chemical bond, unlike those in the van der Waals crystals of our tests.", "The remaining notes are on the crystal's structure and ground state.", "At its size, the gap in r²SCAN+rVV10 is typically 20 to 40% too narrow, by our tests, and can be under half the real one."]}, "run_times": {"this_property": ["r²SCAN+rVV10 single point, 9 runs (4 atoms): from 6 s (486 k-points) to 19 s (225 k-points, spin-polarised, cell with vacuum) on 4 vCPUs, summing to 88 s.", "r²SCAN+rVV10 relaxation in a fixed cell, 3 runs (4 atoms, 81 k-points, spin-polarised, cell with vacuum, 5 steps): 11 to 14 s each on 4 vCPUs, summing to 37 s.", "r²SCAN+rVV10 single point with band energies, 2 runs (4 atoms, 225 k-points, spin-polarised, cell with vacuum): 14 s (bands at 128 k-points) and 15 s (bands at 440 k-points) on 16 vCPUs (AMD EPYC).", "r²SCAN+rVV10 single point with band energies, 3 runs (4 atoms, 225 k-points, spin-polarised, cell with vacuum): from 18 s (bands at 42 k-points) to 22 s (bands at 19 k-points) on 4 vCPUs (AMD EPYC), summing to 60 s.", "Together these used 20 vCPU-minutes."]}}